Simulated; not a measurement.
{"formula": "CaRu2As2", "space_group": "I4/mmm", "property": "Seebeck coefficient against doping and temperature", "of": {"carriers": "holes"}, "method": {"name": "Boltzmann equation at a constant relaxation time, on r²SCAN's bands with spin–orbit coupling", "program": "The DFT code and BoltzTraP2 26.3.1", "known_error": "In our tests on six undoped semimetals at 300 K, it had the wrong sign in four, and missed the measured coefficients by 9 to 177 μV/K. In later tests with the DFT code on ScAs and WSi₂, whose bands overlap by over 1 eV, it had the right signs, and missed their small coefficients by up to 7 μV/K. Our only test on a doped crystal whose bands overlap by over 0.1 eV in r²SCAN was Cu₃SbSe₄, which is really a semiconductor, and there it missed measured coefficients by up to 340 μV/K."}, "notes": ["Each mass is that of one parabolic band with as many holes and the same conductivity or Seebeck coefficient. Those are of the holes alone, and count the undoped crystal's own among them. The Seebeck mass is null where no such band was found.", "The values without an axis are for grains of all orientations side by side.", "While one sign of carrier conducts, the coefficient depends on how the relaxation time changes with energy, and not on its length. The second set of values has scattering in proportion to the density of states, which in doped crystals missed measurements by more, nearly always falling short, and sometimes had the wrong sign. Among undoped semimetals it had the measured sign in CoSi, NbP, NbAs, TaAs and ScAs, but on r²SCAN's bands not in Fe₂VAl.", "Doping only moves the Fermi level in the static crystal's bands, which is crude at 10²¹ per cm³. Phonon drag and polarons are left out, and whether the crystal can be so doped or so heated isn't calculated."], "caution": "Some of these results are doubtful; see the notes after them.", "structure": {"cell": {"a": 4.179, "c": 10.365}, "sites": [["Ca", "2a", 0, 0, 0], ["Ru", "4d", 0, 0.5, 0.25], ["As", "4e", 0, 0, 0.3664]], "relaxed_in": "r²SCAN", "starting_structure": "a calculated one from the Materials Project"}, "values": {"net_doping_per_cm3": [1e+18, 1e+19, 1e+20, 1e+21], "seebeck_coefficient_microvolt_per_K": {"300 K": [-2, -2, -2, -2], "600 K": [-3, -3, -3, -3], "900 K": [-4, -4, -4, -4]}, "seebeck_coefficient_with_scattering_by_density_of_states_microvolt_per_K": {"300 K": [-3, -3, -3, -4], "600 K": [-5, -5, -6, -9], "900 K": [-9, -9, -9, -13]}, "seebeck_coefficient_by_axis_microvolt_per_K": {"a": {"300 K": [-1, -1, -1, -2], "600 K": [-3, -3, -3, -3], "900 K": [-3, -3, -3, -3]}, "c": {"300 K": [-2, -2, -2, -2], "600 K": [-3, -3, -3, -4], "900 K": [-5, -5, -5, -5]}}, "conductivity_over_relaxation_time_1e18_per_ohm_m_s": {"300 K": [300, 300, 300, 290], "600 K": [300, 300, 300, 290], "900 K": [300, 300, 300, 290]}, "conductivity_over_relaxation_time_by_axis_1e18_per_ohm_m_s": {"a": {"300 K": [240, 240, 240, 230], "600 K": [240, 240, 240, 230], "900 K": [240, 240, 240, 230]}, "c": {"300 K": [420, 420, 420, 410], "600 K": [420, 420, 420, 410], "900 K": [420, 420, 420, 410]}}, "undoped_seebeck_coefficient_microvolt_per_K": {"300 K": -2, "600 K": -3, "900 K": -4}, "undoped_seebeck_coefficient_with_scattering_by_density_of_states_microvolt_per_K": {"300 K": -3, "600 K": -5, "900 K": -9}, "undoped_seebeck_coefficient_by_axis_microvolt_per_K": {"a": {"300 K": -1, "600 K": -3, "900 K": -3}, "c": {"300 K": -2, "600 K": -3, "900 K": -5}}, "undoped_conductivity_over_relaxation_time_1e18_per_ohm_m_s": {"300 K": 300, "600 K": 300, "900 K": 300}, "undoped_conductivity_over_relaxation_time_by_axis_1e18_per_ohm_m_s": {"a": {"300 K": 240, "600 K": 240, "900 K": 240}, "c": {"300 K": 420, "600 K": 420, "900 K": 420}}, "undoped_carriers_of_each_sign_per_cm3": {"300 K": 4.1e+21, "600 K": 4.2e+21, "900 K": 4.2e+21}, "fermi_level_below_the_valence_band_top_eV": {"300 K": [1.1, 1.1, 1.1, 1.16], "600 K": [1.1, 1.1, 1.1, 1.16], "900 K": [1.1, 1.1, 1.1, 1.16]}, "conductivity_mass_in_electron_masses": {"300 K": [0.69, 0.69, 0.69, 0.74], "600 K": [0.7, 0.7, 0.7, 0.75], "900 K": [0.71, 0.71, 0.71, 0.76]}, "seebeck_mass_in_electron_masses": {"300 K": [null, null, null, null], "600 K": [0.34, 0.34, 0.34, 0.33], "900 K": [0.36, 0.36, 0.36, 0.37]}, "overlap_of_these_bands_eV": 2.01}, "ground_state": {"method": "r²SCAN", "program": "dft", "energy_above_hull_meV_per_atom": 0, "magnetic_order": "none"}, "notes_on_the_results": {"notes": ["The undoped crystal's own electrons and holes change the coefficient by 10 μV/K or more up to 10²¹ per cm³ at 300 K, up to 10²¹ at 600 K and up to 10²¹ at 900 K, and the second set's often at heavier doping and lower temperature too. Those values, of which some even have their sign reversed, hang on the overlap, and on giving electrons and holes the same relaxation time. r²SCAN can close a real gap. HSE06 gives these bands no gap.", "The bands have an overlap of 2.01 eV, against an overlap of 2.08 eV without spin–orbit coupling. A narrow gap or an overlap can change much with the method, and these results with it.", "Within 0.3 eV of their top, the valence bands have maxima at a point near k = (0.17, 0.17, 1) (4 valleys) and at a point near k = (0.19, 0, 1) (4 valleys, 0.06 eV lower). Here k is in the reciprocal axes of the conventional cell. Valleys with a barrier of under 15 meV between them count as one.", "BoltzTraP2 interpolated the bands from 786 k-points that symmetry leaves distinct, and misses further points in and around the overlap by about 5 meV.", "If the real crystal has a gap, even HSE06 may leave it too narrow or closed, since the structure was relaxed without one, which can move the bonds that set it.", "The undoped values hang on the overlap, and the coefficient above all on the assumption that electrons and holes have the same relaxation time.", "No doping that was calculated gives the coefficient the carriers' own sign, so they have no power factor."]}, "run_times": {"this_property": ["r²SCAN+SOC single point with band energies, 4 runs (5 atoms, 576 k-points): from 10 s (bands at 48 k-points) to 22 s (bands at 266 k-points) on 16 vCPUs (AMD EPYC), summing to 71 s.", "BoltzTraP2, band interpolation and Boltzmann transport (5 atoms, 9 bands, 786 irreducible k-points): 27 s on 4 vCPUs (Intel Xeon).", "BoltzTraP2, band interpolation and search for valleys (5 atoms, 9 bands, 786 irreducible k-points): 21 s on 4 vCPUs (Intel Xeon).", "Together these used 22 vCPU-minutes."]}}